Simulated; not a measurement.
{"formula": "MgTaRuRh", "space_group": "F-43m", "property": "electron–phonon coupling and superconductivity", "method": {"name": "Harmonic phonons and their coupling to the electrons by linear response in PBEsol, with spin–orbit coupling, and then the isotropic Eliashberg equations, with an assumed μ* of 0.13, the conventional value (arXiv:cond-mat/9604124), which we take at the phonons' root mean square energy", "program": "dft", "known_error": "In our tests on 11 heavy superconductors it gave 0.4 to 3.4 times the measured transition temperatures, and typically 0.8 times."}, "notes": ["The mesh of phonons stands for a supercell 13 Å wide. The electrons' smearing of 0.4 eV, with which the phonons were calculated, can hide a weak charge-density wave. For the sums over the Fermi surface, the phonons and their coupling were interpolated onto a much denser mesh.", "A transition temperature of zero means that none was found down to 0.1 K.", "It's in PBEsol since we don't run r²SCAN's linear response with spin–orbit coupling."], "caution": "Some of these results are doubtful; see the notes after them.", "structure": {"cell": {"a": 6.222}, "sites": [["Mg", "4a", 0, 0, 0], ["Ta", "4b", 0.5, 0.5, 0.5], ["Ru", "4c", 0.25, 0.25, 0.25], ["Rh", "4d", 0.75, 0.75, 0.75]], "relaxed_in": "r²SCAN", "starting_structure": "a calculated one from the Alexandria database"}, "values": {"electron_phonon_coupling_lambda": 0.04, "lambda_by_the_element_that_moves": {"Mg": 0.0, "Ta": 0.01, "Ru": 0.01, "Rh": 0.02}, "three_lowest_branches_share_of_lambda_percent": 29, "most_strongly_coupled_share_of_the_zone_that_gives_half_of_lambda_percent": 10, "superconducting_temperature_K": 0.0, "superconducting_temperature_at_other_mu_star_K": {"0.10": 0, "0.16": 0}, "superconducting_temperature_anisotropic_K": 0.0, "sommerfeld_coefficient_with_phonon_enhancement_mJ_per_K2_per_mol_of_formula_units": 0.91, "states_of_both_spins_at_fermi_level_per_eV_per_atom": 0.09, "plasma_energy_eV": 1.8, "root_mean_square_fermi_speed_1e6_m_per_s": 0.44, "coupling_weighted_logarithmic_mean_phonon_energy_meV": 19, "coupling_weighted_root_mean_square_phonon_energy_meV": 22, "lambda_times_mean_square_phonon_energy_meV2": 21, "phonon_energy_below_which_half_of_lambda_lies_meV": 20, "highest_phonon_energy_meV": 43}, "ground_state": {"method": "r²SCAN", "program": "dft", "energy_above_hull_meV_per_atom": 0, "magnetic_order": "none"}, "notes_on_the_results": {"notes": ["The values aren't for the structure given, but for the one to which it relaxes again in PBEsol without spin–orbit coupling, where its volume is 1.2% smaller.", "With an eighth of the points on the mesh for the Fermi surface, λ comes out 4% lower. The full mesh's density of states is within 3% of the converged one. The phonons' own mesh wasn't refined. The phonons were calculated directly at none of the wavevectors that would double the primitive cell, so an instability there could be missed."]}, "run_times": {"this_property": ["PBEsol single point (4 atoms, 6×6×6 k-mesh): 3 s on 4 vCPUs (Intel Xeon).", "PBEsol relaxation, 2 runs (4 atoms): 11 s (9×9×9 k-mesh, 5 steps) and 14 s (15×15×15 k-mesh, 4 steps) on 4 vCPUs (Intel Xeon).", "PBEsol+SOC DFPT electron–phonon coupling with its ground state, Boltzmann resistivity and Eliashberg equations (4 atoms, 9×9×9 k-mesh, 3×3×3 q-mesh, 22×22×22 fine k- and q-mesh): 17 min on 60 vCPUs (Intel Xeon).", "Together these used 17 vCPU-hours."]}}